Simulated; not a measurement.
{"formula": "Ca3SbAs", "space_group": "Cmce", "property": "relaxed structure and formation energy", "method": {"name": "r²SCAN+rVV10", "program": "dft"}, "notes": ["A learned potential took the relaxation's first steps, and DFT finished it. No distortion of lower symmetry was looked for, except any that an order of spins or orbitals brings, so the crystal may be unstable against one.", "The values with spin–orbit coupling rest on a further run, with no atom moved. All the others leave it out.", "The hull is built from a list of measured and predicted phases of these elements, in the same method. Most of those were relaxed by a learned potential and then loosely by DFT, which in a few left the potential's cell as it was.", "A label such as Ca1 counts that element's sites, in the structure's order.", "The formation energy is relative to fcc Ca, rhombohedral Sb and grey As.", "Its two gaps alone don't show whether spin–orbit coupling has inverted the bands."], "caution": "Some of these results are doubtful; see the notes after them.", "values": {"formation_energy_eV_per_atom": -1.209, "energy_above_hull_meV_per_atom": 94, "cohesive_energy_eV_per_atom": 3.71, "band_gap_eV": 0.11, "gap_is_direct": true, "least_direct_gap_eV": 0.11, "density_g_per_cm3": 3.56, "volume_Å3_per_atom": 29.59, "magnetic_order": "none", "formation_energy_with_spin_orbit_eV_per_atom": -1.209, "band_gap_with_spin_orbit_eV": 0.06, "least_direct_gap_with_spin_orbit_eV": 0.06, "dimensions_of_bonding": 3, "is_polar": false, "nearest_neighbours_Å": {"Ca–As": 2.91, "Ca–Sb": 3.23}, "neighbours": {"Ca1": "3 As (1 at 2.91, 1 at 2.92 and 1 at 2.95 Å), 1 Ca at 3.37 Å and 2 Sb at 3.39 Å", "Ca2": "2 As at 3.02 and 3.07 Å and 3 Sb (1 at 3.23, 1 at 3.24 and 1 at 3.34 Å)", "Sb": "8 Ca at 3.23 to 3.39 Å", "As": "7 Ca at 2.91 to 3.07 Å"}, "lowest_mixture_of_other_formulas": [{"formula": "Ca3As2", "space_group": "Pnma", "share_of_atoms": 0.462, "formation_energy_eV_per_atom": -1.382, "structure_is_from": "our own calculations"}, {"formula": "Ca16Sb11", "space_group": "P-42_1m", "share_of_atoms": 0.415, "formation_energy_eV_per_atom": -1.224, "structure_is_from": "Alexandria"}, {"formula": "Ca5Sb2As", "space_group": "Pnma", "share_of_atoms": 0.123, "formation_energy_eV_per_atom": -1.268, "structure_is_by_analogy": true}], "energy_above_that_mixture_meV_per_atom": 94}, "structure": {"cell": {"a": 13.381, "b": 10.853, "c": 8.15}, "sites": [["Ca", "8f", 0, 0.0722, 0.1833], ["Ca", "16g", 0.1495, 0.1713, 0.5919], ["Sb", "8e", 0.25, 0.0847, 0.25], ["As", "8f", 0, 0.1966, 0.8675]], "relaxed_in": "r²SCAN+rVV10", "before_relaxation": {"source": "a calculated one from the Alexandria database", "space_group": "Cmce", "cell": {"a": 13.488, "b": 10.956, "c": 8.208}, "sites": [["Ca", "8f", 0, 0.0723, 0.1844], ["Ca", "16g", 0.1493, 0.1708, 0.5915], ["Sb", "8e", 0.25, 0.0854, 0.25], ["As", "8f", 0, 0.1962, 0.8674]]}}, "notes_on_the_results": {"notes": ["With a gap as narrow as this crystal's, r²SCAN+rVV10 can put the wrong valley lowest, as it does in Ge.", "Through its 3 As, Ca1 shares edges with 3 Ca, and corners with 12 Ca (Ca–As–Ca 79 to 149°). Through its 2 As, Ca2 shares edges with 2 Ca, and corners with 8 Ca (Ca–As–Ca 79 to 157°). That count leaves out Sb.", "Another structure of this formula, one from Alexandria in space group Pmmn, lies 88 meV per atom below the crystal. That structure has a formation energy of −1.297 eV per atom and 29.6 Å³ per atom, and is listed with 10 atoms in its primitive cell. On its own mesh of k-points, that structure's gap is 1.0 eV in r²SCAN+rVV10.", "No moments survive from a start with parallel spins.", "The band gap is direct, at Γ.", "In r²SCAN+rVV10, a gap as narrow as this crystal's is often half the real one, or less."], "on_the_method": {"known_error": "On compounds with a large volume per atom in our tests, it missed measured formation enthalpies by 0.06 eV per atom and volumes by 1.7% on average. Its competing phases and elements may have used any of our builds. Put on one zero, their energies agreed within 0.13 meV per atom in nine of ten, but about one magnetic run in fifty ended in another state."}}, "run_times": {"relaxation_and_ground_state": ["The learned potential PET-MAD, first guess at the structure, which DFT may not use (20 atoms): 9 s on 4 vCPUs (AMD EPYC).", "r²SCAN+rVV10 single point, 3 runs (20 atoms): from 6 s (3×3×3 k-mesh, spin-polarised, light settings) to 10 s (72 k-points) on 16 vCPUs (AMD EPYC), summing to 26 s.", "r²SCAN+rVV10 single point, 2 runs (20 atoms, 3×3×3 k-mesh): 15 s (light settings) and 27 s on 4 vCPUs (Intel Xeon).", "r²SCAN+rVV10 relaxation (20 atoms, 72 k-points, 5 steps): 19 s on 16 vCPUs (AMD EPYC).", "r²SCAN+rVV10 single point with band energies, 3 runs (20 atoms, 36 k-points): from 9 s (bands at 11 k-points) to 20 s (bands at 67 k-points) on 16 vCPUs, summing to 47 s.", "r²SCAN+rVV10+SOC single point with band energies, 2 runs (20 atoms, 3×3×3 k-mesh): 18 s (with a search for the band edges over many further k-points) and 30 s (bands at 11 k-points) on 16 vCPUs.", "Together these used 41 vCPU-minutes."]}}